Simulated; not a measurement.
{"material": "amorphous SiO₂/largely crystalline HfO₂ with an oxide layer of 75% Ba and 25% Gd", "family": "dipole layers between amorphous silica and largely crystalline hafnia", "design": {"dopant": "Gd", "codopant": "Ba", "share": 75}, "added_cations_1e14_per_cm2": {"Ba": 5.44, "Gd": 1.81}, "method": "Learned potentials made this structure. NEP89 quenched the two films, and PET-MAD relaxed them, and then, with every mass set to 25 u, melted the middle of the stack at 5000 K, held it at 3200 K for 4.5 ps, cooled it to 1400 K in 9 ps and then to 100 K, and relaxed it. r²SCAN in VASP at 420 eV (PAW, Γ point, dipole correction) then relaxed it for up to 12 steps, towards 0.12 eV/Å. Atoms tagged 0 stayed where the potentials put them, and those tagged 2 moved as one body. A threshold shift is the vacuum step of a blank, which is the same stack with a layer of HfO₂, less this stack's. The learned potential is poor for open 4f shells, so it melted Y in place of Gd, and only the DFT relaxation tells the two apart. There Gd is trivalent, with its 4f electrons held in the core, so their levels are left out of the gap. Our DFT code has no PAW file of Eu, Gd or Yb with 4f in the core, so VASP calculated these cells. The undoped ones are our DFT code's.", "check_against_measurements": "This method missed its check: for six elements, differences between mean shifts were 0.32 V off, where 0.25 was allowed and predicting no change gives 0.44. That supports a large change's direction, and not its size. The other quantities are unchecked. No measured shift was compared for Ba. Measured with Gd alone, in other stacks: about −0.35 V from a cap of unknown dose, though +0.11 V without the gate's silicon overlayer (Caraveo-Frescas et al., Applied Physics Letters, 2012).", "limits": "There is no silicon channel, gate metal or fixed charge, and the layer was put at the interface by hand. The potentials have no explicit long-range electrostatics. PET-MAD's energies favour large dipoles more than r²SCAN's do, so it probably exaggerates differences between layers. The slab's free faces can set its gap. The melt's height is fixed by an assumed volume for each oxide, which the added thickness mostly repeats.", "note": "This is one small glass. Its step scatters from glass to glass by 0.6 to 1.2 V, depending on the layer, so only the mean of many is a prediction. A state's shares are of its weight inside VASP's PAW spheres, and another division would give other shares.", "zero_of_the_shifts": "The blank only adds HfO₂ to HfO₂, which should shift nothing, yet its vacuum step lies 0.26 ± 0.05 V from that of the stack with no layer, for an unknown cause. So the zero of these shifts is unsure by about that much, and those from the blank were mostly more negative than the measured ones.", "threshold_shift_of_all_cells_V": {"mean": -1.005, "standard_error": 0.079, "cells": 126, "mean_from_the_stack_with_no_layer": -0.74}, "r2SCAN": {"vacuum_step_hafnia_less_silica_eV": 0.04, "slab_gap_eV": 3.787, "highest_filled_state_shares": {"Si": 0.0, "O": 0.92, "Hf": 0.08, "Ba": 0.0, "Gd": 0.0}, "lowest_empty_state_shares": {"Si": 0.0, "O": 0.19, "Hf": 0.76, "Ba": 0.05, "Gd": 0.0}, "threshold_shift_V": -1.413, "largest_force_left_eV_per_angstrom": 0.119, "dopants": {"Ba": {"effective_coordination_number": 5.29, "oxygen_bond_angstrom": 2.698, "share_of_its_oxygens_on_Si": 0.68, "share_of_its_oxygens_on_Hf": 0.46}, "Gd": {"effective_coordination_number": 4.79, "oxygen_bond_angstrom": 2.234, "share_of_its_oxygens_on_Si": 0.8, "share_of_its_oxygens_on_Hf": 0.3}}, "Si_O_Si_bridges": 39, "oxygens_on_one_Si": 18, "O_O_bonds": 0}, "structure_from_the_learned_potentials": {"cell_angstrom": [10.5, 10.5, 30.0], "elements": "Si Si Si O Si O Si O O O O Si Si Si Si O O Si O Si Si O O Si O Si O O Si O O Si O Si O Si Si O Si Si Si O O O O O O O O Si O O O O Si O O O O O O O O O O O O O O O O O O Hf Hf O O O O O O O O O Hf O O O O O O O O Hf O O O Hf O Hf O O Hf O Hf Hf Hf O O O Hf O O Hf Hf O O Hf O O Hf Hf O O O Hf Hf O O Hf Hf O Hf O O O O Hf Hf O O Hf O O Ba O Ba O O Ba Gd O Ba Gd O Ba O O O O Ba", "tags": "10111100011101110101110110100110100001000111000001010100100100000101011121111211211122212221211122121122112222222211222211212111121121211212122111111111111111111", "positions_angstrom": [[3.96, 8.218, 12.972], [4.583, 10.281, 6.368], [4.522, 6.247, 10.762], [1.582, 6.473, 17.642], [7.123, 0.742, 16.466], [8.325, 3.813, 10.339], [7.96, 3.932, 8.754], [3.571, 0.845, 5.61], [2.392, 4.998, 7.872], [4.15, 2.378, 14.517], [5.757, 6.96, 9.903], [8.277, 9.842, 13.891], [2.43, 1.911, 6.127], [3.456, 2.274, 13.098], [4.256, 3.302, 10.497], [3.15, 0.678, 10.142], [4.439, 0.126, 7.971], [1.398, 3.303, 11.442], [9.932, 1.533, 7.626], [9.276, 4.791, 11.268], [2.793, 10.292, 11.472], [4.428, 6.763, 12.28], [4.771, 2.489, 9.149], [3.12, 7.045, 17.318], [5.012, 4.702, 10.712], [3.667, 1.329, 8.773], [3.187, 6.428, 9.928], [2.744, 3.464, 5.699], [8.448, 7.494, 6.925], [6.873, 2.348, 16.4], [5.104, 8.677, 13.98], [3.612, 7.319, 6.655], [2.526, 8.303, 13.697], [7.721, 10.218, 6.187], [0.664, 5.128, 6.006], [2.115, 6.365, 8.704], [6.062, 6.389, 8.394], [1.395, 9.59, 11.437], [2.249, 4.91, 6.247], [8.604, 1.15, 8.48], [9.87, 1.815, 6.023], [2.654, 3.484, 10.377], [9.503, 8.675, 10.612], [8.97, 6.221, 10.54], [9.361, 3.34, 5.685], [0.924, 1.578, 5.558], [7.606, 2.42, 8.295], [9.434, 7.773, 8.203], [8.337, 8.736, 5.884], [9.832, 7.385, 9.752], [4.711, 6.505, 7.533], [2.934, 0.754, 12.824], [7.852, 10.403, 7.799], [8.642, 0.583, 17.034], [9.651, 4.77, 6.429], [9.295, 4.494, 8.001], [0.754, 6.657, 9.48], [6.132, 10.405, 5.841], [3.072, 6.178, 5.599], [7.84, 10.365, 12.433], [4.128, 8.732, 6.069], [7.008, 7.414, 7.619], [8.808, 6.131, 6.094], [6.715, 4.896, 8.383], [2.352, 7.602, 7.665], [2.783, 8.634, 17.256], [8.712, 0.802, 5.443], [4.028, 9.214, 11.619], [2.51, 1.845, 7.754], [8.706, 0.803, 10.0], [9.878, 10.412, 13.988], [0.39, 4.544, 11.231], [8.642, 1.711, 24.483], [3.167, 7.18, 20.501], [10.268, 0.774, 15.942], [9.648, 4.898, 16.904], [2.348, 1.874, 20.142], [8.612, 3.462, 22.529], [10.411, 10.348, 18.951], [7.58, 8.991, 19.779], [0.958, 8.697, 24.557], [9.833, 7.212, 18.74], [0.396, 9.274, 16.209], [4.381, 5.217, 20.889], [4.767, 5.199, 23.013], [8.646, 8.703, 24.493], [8.61, 10.45, 22.537], [7.709, 4.538, 15.182], [5.887, 3.452, 22.717], [3.397, 1.704, 24.495], [8.615, 6.961, 22.528], [4.126, 3.843, 18.667], [0.642, 6.956, 22.728], [2.885, 3.841, 20.19], [0.381, 6.027, 14.533], [9.467, 5.165, 20.513], [3.398, 8.694, 24.483], [7.356, 6.952, 24.11], [1.45, 3.696, 18.585], [10.022, 5.207, 23.014], [6.926, 3.717, 19.137], [9.816, 8.695, 21.027], [7.351, 3.457, 24.109], [3.363, 6.933, 22.535], [8.507, 7.22, 20.353], [0.723, 1.798, 19.043], [10.022, 8.702, 23.026], [3.357, 10.456, 22.538], [3.358, 3.444, 22.53], [3.396, 5.19, 24.489], [10.023, 1.705, 23.022], [0.956, 1.705, 24.552], [0.953, 5.205, 24.547], [7.354, 10.454, 24.117], [5.573, 5.286, 19.095], [0.636, 1.941, 11.321], [0.635, 3.455, 22.731], [2.107, 10.45, 24.127], [6.207, 8.7, 24.541], [0.636, 10.452, 22.743], [8.352, 3.118, 20.402], [9.657, 4.546, 14.757], [6.202, 5.203, 24.539], [10.102, 2.613, 15.049], [8.643, 5.211, 24.48], [0.159, 5.254, 18.768], [8.861, 10.365, 20.376], [1.912, 8.472, 19.796], [7.409, 1.343, 20.378], [2.106, 6.947, 24.12], [0.787, 8.593, 18.202], [4.084, 6.794, 18.658], [4.766, 1.704, 23.019], [1.757, 5.537, 20.267], [6.204, 1.71, 24.542], [9.964, 1.755, 20.84], [4.57, 8.513, 20.963], [4.774, 8.698, 23.017], [7.813, 3.971, 17.222], [5.882, 10.454, 22.733], [6.592, 5.526, 17.373], [2.106, 3.451, 24.118], [5.888, 6.949, 22.718], [6.828, 6.279, 20.205], [2.779, 3.913, 16.295], [4.606, 2.525, 11.906], [6.879, 2.65, 13.573], [9.432, 3.108, 18.685], [7.316, 0.257, 14.873], [5.236, 10.421, 19.574], [10.034, 0.137, 11.549], [2.239, 3.353, 12.893], [6.827, 9.44, 10.352], [0.41, 8.114, 14.342], [5.903, 10.43, 17.074], [6.369, 6.856, 15.221], [3.82, 6.312, 16.096], [8.822, 4.54, 12.793], [8.479, 8.292, 14.224], [1.266, 1.372, 17.083], [3.745, 10.241, 15.52]]}, "structure_after_r2SCAN": {"cell_angstrom": [10.5, 10.5, 30.0], "elements": "Si Si Si O Si O Si O O O O Si Si Si Si O O Si O Si Si O O Si O Si O O Si O O Si O Si O Si Si O Si Si Si O O O O O O O O Si O O O O Si O O O O O O O O O O O O O O O O O O Hf Hf O O O O O O O O O Hf O O O O O O O O Hf O O O Hf O Hf O O Hf O Hf Hf Hf O O O Hf O O Hf Hf O O Hf O O Hf Hf O O O Hf Hf O O Hf Hf O Hf O O O O Hf Hf O O Hf O O Ba O Ba O O Ba Gd O Ba Gd O Ba O O O O Ba", "tags": "10111100011101110101110110100110100001000111000001010100100100000101011121111211211122212221211122121122112222222211222211212111121121211212122111111111111111111", "positions_angstrom": [[4.18, 8.242, 12.976], [4.583, 10.281, 6.368], [4.539, 6.271, 10.747], [1.844, 6.438, 17.58], [7.346, 0.747, 16.502], [8.344, 3.819, 10.334], [7.96, 3.932, 8.754], [3.571, 0.845, 5.61], [2.392, 4.998, 7.872], [4.275, 2.394, 14.485], [5.763, 6.993, 9.885], [8.454, 9.883, 13.913], [2.43, 1.911, 6.127], [3.549, 2.275, 13.078], [4.3, 3.328, 10.482], [3.159, 0.655, 10.136], [4.439, 0.126, 7.971], [1.463, 3.317, 11.41], [9.932, 1.533, 7.626], [9.314, 4.776, 11.268], [2.894, 10.262, 11.488], [4.506, 6.763, 12.271], [4.771, 2.489, 9.149], [3.369, 7.039, 17.266], [5.046, 4.735, 10.656], [3.667, 1.329, 8.773], [3.185, 6.456, 9.935], [2.744, 3.464, 5.699], [8.448, 7.494, 6.925], [7.081, 2.351, 16.43], [5.389, 8.704, 13.898], [3.612, 7.319, 6.655], [2.787, 8.36, 13.758], [7.721, 10.218, 6.187], [0.664, 5.128, 6.006], [2.115, 6.365, 8.704], [6.062, 6.389, 8.394], [1.512, 9.513, 11.537], [2.249, 4.91, 6.247], [8.604, 1.15, 8.48], [9.87, 1.815, 6.023], [2.708, 3.537, 10.355], [9.562, 8.672, 10.605], [8.99, 6.218, 10.558], [9.361, 3.34, 5.685], [0.924, 1.578, 5.558], [7.606, 2.42, 8.295], [9.434, 7.773, 8.203], [8.337, 8.736, 5.884], [9.842, 7.372, 9.749], [4.711, 6.505, 7.533], [3.056, 0.746, 12.818], [7.852, 10.403, 7.799], [8.876, 0.585, 17.04], [9.651, 4.77, 6.429], [9.295, 4.494, 8.001], [0.744, 6.624, 9.454], [6.132, 10.405, 5.841], [3.072, 6.178, 5.599], [7.982, 10.424, 12.47], [4.128, 8.732, 6.069], [7.008, 7.414, 7.619], [8.808, 6.131, 6.094], [6.715, 4.896, 8.383], [2.352, 7.602, 7.665], [3.011, 8.628, 17.218], [8.712, 0.802, 5.443], [4.17, 9.224, 11.6], [2.51, 1.845, 7.754], [8.733, 0.794, 9.995], [10.044, 10.468, 14.0], [0.431, 4.539, 11.197], [8.874, 1.713, 24.411], [3.427, 7.176, 20.445], [10.497, 0.776, 15.946], [9.893, 4.897, 16.853], [2.642, 1.869, 20.05], [8.844, 3.463, 22.457], [10.698, 10.352, 18.889], [7.872, 9.0, 19.695], [1.19, 8.699, 24.485], [10.097, 7.208, 18.682], [0.633, 9.299, 16.182], [4.625, 5.225, 20.827], [4.998, 5.201, 22.941], [8.878, 8.705, 24.421], [8.841, 10.452, 22.465], [7.916, 4.522, 15.194], [6.118, 3.454, 22.645], [3.628, 1.705, 24.423], [8.847, 6.963, 22.456], [4.371, 3.867, 18.613], [0.874, 6.957, 22.656], [3.141, 3.845, 20.137], [0.542, 6.023, 14.428], [9.737, 5.172, 20.465], [3.63, 8.696, 24.411], [7.588, 6.954, 24.038], [1.682, 3.694, 18.576], [10.254, 5.209, 22.942], [7.177, 3.736, 19.128], [10.07, 8.704, 20.961], [7.583, 3.458, 24.037], [3.595, 6.934, 22.463], [8.764, 7.236, 20.3], [0.993, 1.802, 19.006], [10.254, 8.704, 22.954], [3.589, 10.458, 22.466], [3.59, 3.445, 22.458], [3.628, 5.192, 24.417], [10.255, 1.706, 22.95], [1.187, 1.707, 24.48], [1.185, 5.207, 24.475], [7.586, 10.456, 24.045], [5.834, 5.292, 19.065], [0.735, 1.945, 11.222], [0.866, 3.456, 22.659], [2.339, 10.452, 24.055], [6.439, 8.702, 24.469], [0.868, 10.454, 22.671], [8.62, 3.118, 20.345], [9.854, 4.533, 14.756], [6.433, 5.205, 24.467], [10.301, 2.61, 15.044], [8.875, 5.213, 24.408], [0.427, 5.277, 18.744], [9.134, 10.367, 20.313], [2.15, 8.445, 19.748], [7.7, 1.348, 20.309], [2.338, 6.948, 24.048], [1.038, 8.592, 18.171], [4.337, 6.784, 18.601], [4.998, 1.706, 22.947], [2.016, 5.544, 20.2], [6.436, 1.711, 24.47], [10.237, 1.759, 20.77], [4.816, 8.506, 20.899], [5.006, 8.7, 22.945], [8.061, 3.972, 17.221], [6.113, 10.455, 22.661], [6.851, 5.531, 17.362], [2.338, 3.452, 24.046], [6.12, 6.951, 22.646], [7.094, 6.301, 20.141], [2.963, 3.94, 16.291], [4.677, 2.544, 11.874], [7.007, 2.661, 13.639], [9.668, 3.108, 18.624], [7.491, 0.274, 14.906], [5.515, 10.436, 19.604], [10.143, 0.14, 11.539], [2.305, 3.324, 12.86], [6.893, 9.435, 10.464], [0.642, 8.134, 14.282], [6.132, 10.418, 17.105], [6.658, 6.919, 15.28], [4.081, 6.331, 16.03], [8.918, 4.504, 12.801], [8.672, 8.327, 14.206], [1.521, 1.399, 17.033], [3.986, 10.257, 15.543]]}, "run_times": ["melt and quench of 2 cells with the learned potential PET-MAD, 64 runs (161 atoms): 1,948 to 7,378 s each on 4 vCPUs (AMD EPYC, Intel Xeon).", "r²SCAN relaxation in VASP, 126 runs (161 atoms): 1,208 to 7,001 s each on 16 vCPUs (AMD EPYC, Intel Xeon).", "HSE06 single point in VASP, 4 runs (161 atoms): 1,937 to 2,268 s each on 16 vCPUs (AMD EPYC)."]}